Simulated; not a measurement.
{"formula": "SrWON2", "space_group": "Pmc2_1", "property": "Bader charges", "method": {"name": "r²SCAN, with Bader's analysis of the density", "program": "our DFT code", "known_error": "In our tests on over 100 crystals, our DFT code's and VASP's mean charges of an element differed by 0.01 e in the median, and by about 0.3 e at most, in perchlorates, where our DFT code's match a calculation with all the electrons."}, "notes": ["Sites are numbered by element in the order of the structure's list, and are given only where an element's atoms differ by 0.05 e or more.", "A Bader charge is not an oxidation state: in a salt it's usually smaller, and in an alloy it also counts how the atoms share the space.", "Our own script averages the atoms' charges, and gives any maximum of the density on a bond between two like atoms of a non-metal or metalloid to those atoms.", "The values leave out spin–orbit coupling."], "structure": {"cell": {"a": 3.885, "b": 5.75, "c": 5.807}, "sites": [["Sr", "2b", 0.5, 0.2706, 0], ["W", "2a", 0, 0.2269, 0.5101], ["O", "2a", 0, 0.4936, 0.1875], ["N", "2a", 0, 0.0124, 0.7348], ["N", "2b", 0.5, 0.2545, 0.4553]], "relaxed_in": "r²SCAN", "starting_structure": "a calculated one from the Open Quantum Materials Database"}, "values": {"mean_charges_e": {"Sr": 1.59, "W": 2.69, "O": -1.3, "N": -1.49}, "charges_of_unlike_sites_e": {"N1": -1.46, "N2": -1.53}, "mean_basin_volumes_Å3": {"Sr": 15.8, "W": 9.7, "O": 12.4, "N": 13.5}}, "ground_state": {"method": "r²SCAN", "program": "our DFT code", "energy_above_hull_meV_per_atom": 30, "magnetic_order": "none"}, "notes_on_the_results": {"notes": ["The remaining notes are on the crystal's structure and ground state.", "The crystal's relaxation began in space group Pmc2_1 with 20 atoms in the primitive cell, and ended within 0.03 Å of a smaller cell in that group.", "The crystal lies 30 meV per atom above another structure of this formula, one from OQMD in space group P1.", "At its size, the gap in r²SCAN is typically 20 to 40% too narrow, by our tests, and can be under half the real one."]}, "run_times": {"this_property": ["Our DFT code, r²SCAN single point with Bader charges (10 atoms, 300 k-points): 21 s on 4 vCPUs (Intel Xeon)."]}}